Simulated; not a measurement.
{"formula": "BaCu2S2", "space_group": "I4/mmm", "property": "shifts of the vibrations at Γ with pressure", "method": {"name": "harmonic modes at Γ, from force constants by perturbation theory in r²SCAN, in cells with 2% less and more volume, with the shape and atoms relaxed", "program": "The DFT code, with our own scripts for the modes and their slopes", "known_error": "In our tests on 14 insulators without moments, half of 62 measured slopes, all under 10 cm⁻¹ per GPa, were met within 0.4, and nine in ten within 1.1."}, "notes": ["A Grüneisen parameter is −d ln ν/d ln V, and a slope is that times the frequency over the bulk modulus, both at zero pressure and 0 K.", "In our tests, two codes' Grüneisen parameters differed by up to 0.15 for lines above 170 cm⁻¹, and mostly by up to 0.4 for those from 90 to 150, and none under 90 was compared. For a line near 90 cm⁻¹ that pressure softens fast, they were −5.9 and −4.4.", "Polar modes are taken at their transverse frequencies.", "The remaining notes are on the crystal's structure and ground state.", "A real form can lie above another if it is made at high pressure or temperature. DFT can also misrank two forms, as r²SCAN puts rutile above anatase, and hcp Co above bcc.", "r²SCAN puts Cu's and Ag's filled d levels too high, so such a compound's gap is typically 0.6 to 1.1 eV too narrow, and can close."], "values": {"highest_mode_slope_cm-1_per_GPa": 5.5, "highest_mode_gruneisen_parameter": 1.35, "least_gruneisen_parameter_of_modes_from_50_cm-1": 1.35, "modes": [{"frequency_cm-1": 73, "symmetry": "Eu", "allowed_in": "infrared", "gruneisen_parameter": 3.3, "slope_cm-1_per_GPa": 3.3, "kinetic_energy_and_motion": "Ba 53%, Cu 46%"}, {"frequency_cm-1": 82, "symmetry": "Eg", "allowed_in": "Raman", "gruneisen_parameter": 3.6, "slope_cm-1_per_GPa": 4.1, "kinetic_energy_and_motion": "Cu 85%, S 15%"}, {"frequency_cm-1": 94, "symmetry": "B1g", "allowed_in": "Raman", "gruneisen_parameter": 2.9, "slope_cm-1_per_GPa": 3.7, "kinetic_energy_and_motion": "Cu 100%"}, {"frequency_cm-1": 106, "symmetry": "A2u", "allowed_in": "infrared", "gruneisen_parameter": 2.5, "slope_cm-1_per_GPa": 3.7, "kinetic_energy_and_motion": "Ba 58%, Cu 30%"}, {"frequency_cm-1": 146, "symmetry": "Eu", "allowed_in": "infrared", "gruneisen_parameter": 3.9, "slope_cm-1_per_GPa": 7.7, "kinetic_energy_and_motion": "S 79%, Cu 15%; stretches Cu–S"}, {"frequency_cm-1": 164, "symmetry": "A2u", "allowed_in": "infrared", "gruneisen_parameter": 3.4, "slope_cm-1_per_GPa": 7.7, "kinetic_energy_and_motion": "S 68%, Cu 32%; stretches Cu–S"}, {"frequency_cm-1": 230, "symmetry": "Eg", "allowed_in": "Raman", "gruneisen_parameter": 2.02, "slope_cm-1_per_GPa": 6.4, "kinetic_energy_and_motion": "S 85%, Cu 15%; stretches Cu–S"}, {"frequency_cm-1": 296, "symmetry": "A1g", "allowed_in": "Raman", "gruneisen_parameter": 1.35, "slope_cm-1_per_GPa": 5.5, "kinetic_energy_and_motion": "S 100%; stretches Cu–S"}], "bulk_modulus_GPa": 73, "percent_change_of_axes_for_1_percent_of_volume": {"a": 0.34, "c": 0.31}}, "structure": {"cell": {"a": 3.888, "c": 12.639}, "sites": [["Ba", "2a", 0, 0, 0], ["Cu", "4d", 0, 0.5, 0.25], ["S", "4e", 0, 0, 0.3599]], "relaxed_in": "r²SCAN", "starting_structure": "a calculated one from the Materials Project"}, "ground_state": {"method": "r²SCAN", "program": "dft", "energy_above_hull_meV_per_atom": 19, "magnetic_order": "none"}, "notes_on_the_results": {"notes": ["A separate calculation of its harmonic spectrum, by frozen waves, found no imaginary mode at its own wavevectors.", "The remaining notes are on the crystal's structure and ground state.", "The crystal lies 19 meV per atom above another structure of this formula, one from our own calculations in space group P2_1/c.", "Another structure of this formula, a measured one (COD 1521193) in space group Pnma, lies 9 meV per atom below the crystal."]}, "run_times": {"this_property": ["r²SCAN relaxation in a fixed cell, 5 runs (5 atoms, 400 k-points): from 7 s (1 step) to 11 s (3 steps) on 4 vCPUs (AMD EPYC), summing to 44 s.", "r²SCAN DFPT Γ-point phonons with their ground state, 3 runs (5 atoms, 400 k-points): 17 to 25 s each on 16 vCPUs, summing to 60 s.", "Together these used 19 vCPU-minutes."]}}